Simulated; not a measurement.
{"formula": "Na2Ag3OsO6", "space_group": "C2/m", "property": "magnetic ground state among collinear orders", "method": {"name": "r²SCAN", "program": "dft", "known_error": "On insulators without a U in our tests, it told rightly whether a magnet has a net moment or is an antiferromagnet in 124 of 135, missed measured ordered moments by 0.4 μB on average, and gave an order to 9 of 22 that really have none. Its competing phases and elements may have used any of our builds. Put on one zero, their energies agreed within 0.13 meV per atom in nine of ten, but about one magnetic run in fifty ended in another state."}, "notes": ["The moments are spins alone, and a site's is that within a sphere whose radius is about 0.4 of its atom's shortest bond. That holds only a third to three quarters of a 4d or 5d ion's spin.", "The values with spin–orbit coupling rest on a further run, with no atom moved and the spins started along c. All the others leave it out.", "With spin–orbit coupling a gap in r²SCAN is usually too narrow, so it needn't be nearer the real one than the gap without.", "The magnetic orders were compared without spin–orbit coupling, which is strong on Os, and can change which is lowest."], "caution": "Some of these results are doubtful; see the notes after them.", "values": {"magnetic_order": "antiferromagnetic", "kind_of_order_is_decided_in_this_method": true, "net_moment_μB_per_formula_unit": 0.0, "site_moments_μB": {"Os": [0.33, -0.33]}, "with_spin_orbit": {"sizes_of_spin_moments_μB": {"Os": 0.3}}, "without_it_on_the_same_k_points": {"sizes_of_spin_moments_μB": {"Os": 0.33}}, "list_of_orders": [{"order": "spins opposed in none of the Os–Os pairs at 5.60 Å, none at 5.63 Å and all at 6.52 Å", "energy_meV_per_magnetic_atom": -27}, {"order": "the ground state's order (spins opposed in all of the Os–Os pairs at 5.60 Å, none at 5.63 Å and all at 6.52 Å)", "energy_meV_per_magnetic_atom": -26}, {"order": "spins opposed in half of the Os–Os pairs at 5.60 Å, all at 5.63 Å and all at 6.52 Å", "energy_meV_per_magnetic_atom": -22}, {"order": "spins opposed in half of the Os–Os pairs at 5.60 Å, all at 5.63 Å and none at 6.52 Å", "energy_meV_per_magnetic_atom": -1.3}, {"order": "parallel spins", "energy_meV_per_magnetic_atom": 0}]}, "structure": {"cell": {"a": 5.62, "b": 9.691, "c": 6.525, "beta": 107.83}, "sites": [["Na", "4g", 0, 0.1665, 0], ["Ag", "2c", 0, 0, 0.5], ["Ag", "4h", 0, 0.349, 0.5], ["Os", "2b", 0, 0.5, 0], ["O", "4i", 0.1642, 0, 0.8281], ["O", "8j", 0.0769, 0.361, 0.8288]], "relaxed_in": "r²SCAN", "starting_structure": "a calculated one from the Alexandria database"}, "ground_state": {"method": "r²SCAN", "program": "dft", "energy_above_hull_meV_per_atom": 10}, "notes_on_the_results": {"notes": ["By their coarse meshes of k-points, the list's energies can be several meV off.", "Spins are opposed in all of the Os–Os pairs at 5.60 Å and in none at 5.62 Å.", "This is the lowest state found from 12 collinear starts. The list's distances and energies, per Os, are from rougher runs with fewer k-points, on the structure relaxed from parallel spins. With the two compared states relaxed and with the full k-points, this state lies 29 meV per Os below parallel spins. The order that is lowest in the list has no final run to set against this one, so the pattern of the opposed spins is in doubt. The list leaves out further states, from +3.5 up.", "Without a U, the gap in r²SCAN of a compound with moments on an open d shell can be several times too narrow."]}}